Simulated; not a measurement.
{"formula": "SrVO3", "space_group": "Cmcm", "property": "refractive index and optical absorption", "method": {"name": "r²SCAN+U by independent particles, moved to HSE06's gap, without excitons, local fields, phonons or spin–orbit coupling", "program": "dft", "known_error": "We have no test on magnets, and in our tests on 54 other crystals with direct gaps over 1.2 eV, it missed the refractive index measured below the gap by 3% on average."}, "notes": ["In a magnet one shift for all transitions is crude, and those within an ion's own shell, which colour many such crystals, are missing.", "The onsets share the error of HSE06's gap. In our tests on seven magnetic oxides of Ti or V, HSE06's gap was 0.9 to 2.2 eV wider than the measured one.", "Coordinates of k are in the reciprocal axes of the conventional cell.", "The remaining notes are on the crystal's structure and ground state.", "r²SCAN+U can choose the wrong magnetic order, or give one to a crystal that really has none.", "A U can give moments to a compound with one d electron that really has none, as it does the metal SrVO₃, and VO₂, whose ions really pair."], "caution": "The crystal's structure or ground state is in some doubt; see the notes after the results.", "structure": {"cell": {"a": 5.6, "b": 12.199, "c": 5.352}, "sites": [["Sr", "4c", 0, 0.1096, 0.25], ["V", "4c", 0, 0.4451, 0.25], ["O", "4c", 0, 0.3081, 0.25], ["O", "8e", 0.2802, 0, 0]], "relaxed_in": "r²SCAN+U (U = 1 eV on V)", "starting_structure": "a guess, made by putting other elements into another crystal's structure, and relaxing or resizing it with learned potentials"}, "values": {"refractive_index_at_long_wavelengths": 1.76, "electronic_permittivity": 3.1, "refractive_index_at_589_nm": 1.8, "refractive_index_at_589_nm_by_polarisation": {"along a": 1.71, "along b": 1.87, "along c": 1.81}, "birefringence_at_long_wavelengths": 0.139, "birefringence_at_589_nm": 0.153, "abbe_number": 27, "onset_of_direct_absorption_at_1_per_μm_eV": 3.81, "onset_above_band_gap_eV": 0.33, "onset_of_direct_absorption_at_10_per_μm_eV": 3.95, "direct_absorption_at_589_nm_per_μm": 0, "efficiency_of_an_ideal_solar_cell_0.5_μm_thick_by_direct_absorption_percent": 0.3}, "ground_state": {"method": "r²SCAN+U", "program": "dft", "energy_above_hull_meV_per_atom": 67, "magnetic_order": "ferromagnetic", "kind_of_order_is_decided_in_this_method": false}, "notes_on_the_results": {"notes": ["Every transition is moved up by 1.46 eV, which makes the least direct gap 3.61 eV, as in HSE06. The band gap in HSE06 is 3.48 eV, and without phonons nothing is absorbed between the two.", "The transition across r²SCAN+U's least direct gap, at a point near k = (0.19, 0, 0), is forbidden or nearly so: its Kane energy 2|p|²/m is under 0.01 eV. The first transition at that point whose mean Kane energy is 1 eV or more lies 2.67 eV higher.", "Some polarisation reaches 1 per μm at 3.77 eV, and at 3.86 eV all of them do, a spread of 0.08 eV. By axis, it is first reached at 3.77 eV along a, 3.86 eV along b and 3.84 eV along c.", "Up to 11 eV, the mean ε₂, smoothed by 0.1 eV, has peaks of 1.5 at 4.1 eV, 3.7 at 7.4 eV, 4.2 at 8.2 eV and 4.3 at 9.5 eV.", "The remaining notes are on the crystal's structure and ground state.", "The crystal lies 67 meV per atom above another structure of this formula, one built by analogy with a form of CaVO₃, in space group Cmmm.", "Another structure of this formula, a measured one (COD 1512117) in space group Pm-3m, lies 56 meV per atom below the crystal.", "The magnetic order is undecided, since the lowest states are too close to rank with confidence.", "The gap depends on the order: in r²SCAN+U and on the same k-points, another state, with opposed spins and no net moment, has a gap that is 0.06 eV wider."]}, "run_times": {"this_property": ["HSE06 single point with band energies (10 atoms, 36 k-points, bands at 5 k-points, spin-polarised): 15 s on 16 vCPUs (AMD EPYC).", "r²SCAN+U single point with independent-particle optics (10 atoms, 240 k-points, 120-point k-mesh for the optics, 99 bands, k·p interpolation between the k-points, spin-polarised): 1.7 min on 4 vCPUs (AMD EPYC).", "r²SCAN+U single point with independent-particle optics (10 atoms, 240 k-points, 1 k-point for the optics, 37 empty bands, spin-polarised): 71 s on 4 vCPUs (AMD EPYC).", "Together these used 15 vCPU-minutes."]}}